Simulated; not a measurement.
{"title": "HF breaking the Ge–Si dimer bond of (*Ge)(*Si)(*SiH)GeF, with H₂O as the proton's relay, on Si₀.₅Ge₀.₅(100)-(2×1), with one H on each dimer atom, at site 5", "sort": "cleavage of a dimer bond", "process": "chemical etching, by neutral molecules or atoms in a vacuum, with no ions, light or solvent", "equation": "(*Ge)(*Si)(*SiH)GeF + HF(g) + H₂O(g) → (*Ge)(*Si)GeF₂ + *SiH₂ + H₂O(g)", "notation": "A star marks an atom that is bound to the rest of the solid, a dot a dangling bond, and (g) one molecule or atom in the gas.", "surface": "Si₀.₅Ge₀.₅(100)-(2×1), with one H on each dimer atom. On the reacting Ge atom, F took the place of H.", "molecules": ["HF, hydrogen fluoride", "H₂O, water"], "series": [{"series": "A molecule breaks one of a surface atom's bonds (the etchant: HF; the surface: Si₀.₅Ge₀.₅(100)-(2×1), with one H on each dimer atom; the site: 5; the bond: to *SiH (a dimer bond); the atom's end groups: F; the atom's bonds to the solid: 3)", "what_changes": "the proton's relay", "here": "H₂O"}, {"series": "A molecule breaks one of a surface atom's bonds (the etchant: HF; the proton's relay: H₂O; the surface: Si₀.₅Ge₀.₅(100)-(2×1), with one H on each dimer atom; the site: 5; the atom's end groups: F; the atom's bonds to the solid: 3; the kind of bond: one to the solid)", "what_changes": "the bond", "here": "to *SiH (a dimer bond)"}, {"series": "A molecule breaks one of a surface atom's bonds (the etchant: HF; the proton's relay: H₂O; the atom's end groups: F; the atom's bonds to the solid: 3; the kind of bond: one to the solid)", "what_changes": "the surface and its site, and where an atom has unlike bonds the one that breaks", "here": "Si₀.₅Ge₀.₅(100)-(2×1), with one H on each dimer atom; site 5; (*Ge)(*Si)(*SiH)GeF; bond to *SiH (a dimer bond)"}, {"series": "A molecule breaks one of a surface atom's bonds (the etchant: HF; the proton's relay: H₂O; the surface: Si₀.₅Ge₀.₅(100)-(2×1), with one H on each dimer atom; the site: 5; the atom's end groups at first: F; the kind of bond: one to the solid; the earlier steps' gas: HF)", "what_changes": "the number of earlier steps on that atom, and where an atom has unlike bonds the one that breaks", "here": "0, (*Ge)(*Si)(*SiH)GeF, bond to *SiH (a dimer bond)"}], "method": {"slab": "The slab was cut from the bulk crystal, with 7 atomic layers and an H-capped back. The lowest 2 layers and their H are held. For this record DFT relaxed all but the 32 held atoms of the slab's 80 (Ge₂₈Si₂₈H₂₃F), in a periodic cell of 11.07 by 11.07 Å at 90° (1.22 nm²) that is 25 Å high. The cell's sides and the held atoms' places were set beforehand, with our DFT code, another plane-wave PAW code.", "dft": "Plane-wave PAW DFT in VASP 6.6.1, with a cutoff of 500 eV, a 2×2 mesh of k-points shifted from Γ by 0.5 and 0.5 of a step, Gaussian smearing of 0.01 eV and a dipole correction. Each gas is one molecule in a box, at the same cutoff. The PAW datasets are VASP's F_GW_new, Ge_GW, Ge_d, H_GW, O_GW_new and Si, whose projectors are applied in real space on slabs. Of an element's two, the one with the d shell as valence is for its atoms in the bonds that the search named, those that leave, those bound to N, O or F before the step, and a gas's. Structures were converged on r²SCAN+rVV10's own forces, to 0.03 eV/Å unless a doubt says otherwise, by our optimiser, in which a learned potential only chooses the next point. Each energy is then a single point from a fresh start, with its total moment held at a whole number. Where a closed shell on a slab had orbitals that polarise easily, or a narrow gap, a start with opposed moments was tried too, and a triplet if that won, if the gap was narrow or, in r²SCAN+rVV10, if one atom had filled and empty levels close together. A molecule with a small gap was tried at other total moments. Other methods began from r²SCAN+rVV10's moments, and on a slab kept an open shell's total. The lowest state is given, and that search can miss a lower one. The values in HSE06-D3(BJ), rev-vdW-DF2 and RPBE are such single points on r²SCAN+rVV10's structures, and not those methods' own minima or saddles. RPBE has no dispersion term, so can put a state that dispersion binds, as it does a large adsorbed molecule, far too high. Short launches in RPBE start each run, seed its spins, and print the charges of r²SCAN+rVV10's orbitals, which they then hold still. Their energies and forces, of which VASP can warn, aren't used. HSE06's exact exchange is on VASP's coarser grid (PRECFOCK = Fast), which by an estimate puts about 1% of such cases off by 0.02 to 0.05 eV, or over 10% of a small value.", "search": "Paths were searched with the potential PET-MAD (PET-MAD-S 1.6, learned from r²SCAN without spin), with D3(BJ) added. From 1 choice of reacting atoms it relaxed 179 poses with the bonds half made, tried to climb from 26 of them to saddles, and drove the bonds from 16 other starts, and found 26 paths, repeats included. 4 of the lowest paths were then tried in DFT. The record gives one that runs downhill from the gas if there is one, and otherwise the lowest, preferring those without side reactions. Each saddle has a negative curvature in DFT, and was followed down on both sides. A lower path, or another reaction altogether, may exist. Any barrier between the gas and the path's start wasn't searched for in DFT. Beside those counts, a second search from 40 new starts, with another learned potential, offered DFT two further paths. The lowest product was also sought by a second search, from new starts.", "clusters": "A value “on a cluster” is the slab's in HSE06-D3(BJ), plus the named method's less HSE06-D3(BJ)'s on H16F2Ge3OSi6, which is cut from each structure around the reacting atoms, with H on its 12 cut bonds. A gas is its own cluster. Those runs are PySCF's, all-electron and scalar-relativistic (X2C), with density fitting and no counterpoise correction. The functionals are in x2c-TZVPPall with added diffuse functions, and the VV10 and rVV10 terms are evaluated on densities that were converged without them. Whatever the cluster leaves out, such as most of a molecule's binding by dispersion, stays the hybrid's. As a test of the cut, the change from r²SCAN+rVV10 to HSE06-D3(BJ) in the barrier differs by 0.00 eV between cluster and slab, or 0% of that value. In six steps of deposition, ωB97M-V's values on a cluster lay a mean 0.07 eV (6%) from its values on the whole slab in our DFT code, mostly binding more, and 0.19 eV (25%) for one adsorption.", "zero_point_terms": "They are harmonic, from the vibrations of 13 atoms at and around the reacting bonds, with all the others held. DFT's are from central differences of 0.03 Å, which soften the turning of an X–H, so that a free H₂'s or HF's reads up to about 200i cm⁻¹. "}, "known_errors": ["Where 17 saddles from the same search were set against experiments, mostly for small molecules on silicon and metals, r²SCAN+rVV10's energy from the gas was off by 0.38 eV on average (70% of their mean size), and too low in 16. Against seven measured activation energies of eliminations from silanes, halodisilanes and germanes in the gas, r²SCAN+rVV10 with zero-point terms was off by 0.18 eV on average (8%), and missed our mark on the changes between like reactions (0.28 eV off, or about 100% of their mean size). On those molecules ωB97M-V (7%) and CCSD(T) (5%) met our marks. The highest step of one atom's removal didn't predict the measured activation energies of eight whole etches of Si and SiO₂, and missed our mark. Three of those, all by halogens or their atoms, had a stage for which no path to a stable product was found, and the other five were off by 0.8 eV on average (about 80%). These checks, and any counts of repeated searches, are from calculations in our DFT code, another code. The quickest 26 of 28 steps that were searched afresh in both codes had the same sort of outcome, though in one a search found only a part of the path. Their r²SCAN+rVV10 barriers and other energies differed by a mean 0.018 eV (under 2%), and by at most 0.05 eV but for two reaction energies (0.13 and 0.28 eV), whose searches probably found different products. The other 2 weren't compared.", "In a random 44 steps with a whole barrier, a harder search from another seed moved that by a mean 0.04 eV (3%), and lowered no highest saddle by over 0.05 eV, but in two it found only a barrier 0.3 or 0.5 eV (5 or 48%) higher. Of eight with a partial or stray path, it lowered one by 1.05 eV (75% of those barriers' mean). Of 11 with no barrier, it gave a saddle in one. ", "Energies are electronic ones, extrapolated to no smearing, with no zero-point, thermal or entropy terms and no spin–orbit coupling. They hold for this slab and coverage, and the slab's size wasn't varied for this case."], "doubts": ["The alloy is one random arrangement, with each layer half Ge and every dimer Si–Ge, whereas Ge gathers at a real face."], "reacting_bonds": {"mechanism_searched": "The reacting Ge atom gains F, and the Si atom from which it parts gains H. The proton goes by way of H₂O, which takes it and gives up one of its own.", "site_and_mechanism": "by a relay", "bonds_to_form": ["Ge54–F81", "O83–H82", "Si55–H84"], "bonds_to_break": ["F81–H82", "O83–H84", "Ge54–Si55"]}, "outcome": "One saddle was found on the path.", "values": [{"quantity": "barrier", "definition": "The energy of the saddle less that of the adsorbed complex. The path itself starts 0.36 eV above the latter, and no barrier between those two was calculated.", "eV": {"r²SCAN+rVV10": 1.46, "HSE06-D3(BJ)": 1.54, "rev-vdW-DF2": 1.42, "RPBE": 1.76, "ωB97M-V on a cluster": 1.64}, "agreement": "The slab's 3 methods with dispersion span 0.12 eV, or 8% of r²SCAN+rVV10's value.", "zero_point_term_to_add_eV": {"r²SCAN+rVV10": -0.09}}, {"quantity": "saddle's energy from the gas", "definition": "The energy of the saddle less that of the reactants apart. It's negative where the saddle lies below the gas's level.", "eV": {"r²SCAN+rVV10": 0.44, "HSE06-D3(BJ)": 0.65, "rev-vdW-DF2": 0.48, "RPBE": 1.33, "ωB97M-V on a cluster": 0.75}, "agreement": "The slab's 3 methods with dispersion agree on the sign, and span 0.21 eV, or 48% of r²SCAN+rVV10's value. RPBE, without dispersion, has the same sign as r²SCAN+rVV10.", "zero_point_term_to_add_eV": {"r²SCAN+rVV10": 0.08}}, {"quantity": "reverse barrier", "definition": "The energy of the saddle less that of the path's end.", "eV": {"r²SCAN+rVV10": 1.55, "HSE06-D3(BJ)": 1.52, "rev-vdW-DF2": 1.43, "RPBE": 1.55, "ωB97M-V on a cluster": 1.8}, "agreement": "The slab's 3 methods with dispersion span 0.12 eV, or 8% of r²SCAN+rVV10's value.", "zero_point_term_to_add_eV": {"r²SCAN+rVV10": 0.0}}, {"quantity": "adsorption energy", "definition": "The energy of the adsorbed complex less that of the reactants apart. It's negative where the gas binds, before it reacts. Only places near the reacting sites were searched.", "eV": {"r²SCAN+rVV10": -1.02, "HSE06-D3(BJ)": -0.89, "rev-vdW-DF2": -0.94, "RPBE": -0.43, "ωB97M-V on a cluster": -0.89}, "agreement": "The slab's 3 methods with dispersion agree on the sign, and span 0.13 eV, or 13% of r²SCAN+rVV10's value. RPBE, without dispersion, has the same sign as r²SCAN+rVV10.", "zero_point_term_to_add_eV": {"r²SCAN+rVV10": 0.17}}, {"quantity": "reaction energy", "definition": "The energy of the products apart less that of the reactants apart. It's negative where the step releases energy. The surface after was relaxed from this path's end, and may not be in its lowest form.", "eV": {"r²SCAN+rVV10": -0.8, "HSE06-D3(BJ)": -0.6, "rev-vdW-DF2": -0.69, "RPBE": -0.28, "ωB97M-V on a cluster": -0.77}, "agreement": "The slab's 3 methods with dispersion agree on the sign, and span 0.20 eV, or 25% of r²SCAN+rVV10's value. RPBE, without dispersion, has the same sign as r²SCAN+rVV10.", "zero_point_term_to_add_eV": {"r²SCAN+rVV10": 0.02}}, {"quantity": "reaction energy before anything leaves", "definition": "The energy of the path's end less that of the reactants apart.", "eV": {"r²SCAN+rVV10": -1.11, "HSE06-D3(BJ)": -0.87, "rev-vdW-DF2": -0.95, "RPBE": -0.23, "ωB97M-V on a cluster": -1.05}, "agreement": "The slab's 3 methods with dispersion agree on the sign, and span 0.24 eV, or 22% of r²SCAN+rVV10's value. RPBE, without dispersion, has the same sign as r²SCAN+rVV10.", "zero_point_term_to_add_eV": {"r²SCAN+rVV10": 0.08}}, {"quantity": "desorption energy of what leaves", "definition": "The energy of the products apart less that of the path's end. It includes the surface's relaxation afterwards, and no barrier to it was searched for.", "eV": {"r²SCAN+rVV10": 0.32, "HSE06-D3(BJ)": 0.27, "rev-vdW-DF2": 0.26, "RPBE": -0.05, "ωB97M-V on a cluster": 0.28}, "agreement": "The slab's 3 methods with dispersion agree on the sign, and span 0.06 eV, or 19% of r²SCAN+rVV10's value. RPBE, without dispersion, has the opposite sign to r²SCAN+rVV10.", "zero_point_term_to_add_eV": {"r²SCAN+rVV10": -0.07}}], "rate_constants": {"about": "log₁₀ of rates in s⁻¹ over one saddle at one site, by harmonic transition-state theory. Each takes its method's energies, and r²SCAN+rVV10's quantum vibrations of the atoms that the zero-point terms cover, with those under 50 cm⁻¹ raised to that. The spread is that of the methods with dispersion. It isn't the whole error, since tunnelling, other paths, anharmonic motion and the other atoms' entropy are left out. None is given where a barrier is too low for the theory, or from a molecule that the method binds by under 3kT. They haven't been checked against measurements, and aren't rates of growth or etching.", "tables": [{"of": "From the adsorbed complex over the saddle. The molecule can desorb instead, so this doesn't rank gases by how readily they react.", "rates": [{"celsius": 25, "log10_per_second": {"r²SCAN+rVV10": -11.0, "HSE06-D3(BJ)": -12.4, "rev-vdW-DF2": -10.3, "RPBE": -16.0, "ωB97M-V on a cluster": -14.0}, "spread_in_decades": 3.7}, {"celsius": 250, "log10_per_second": {"r²SCAN+rVV10": -1.1, "HSE06-D3(BJ)": -1.9, "rev-vdW-DF2": -0.7, "RPBE": -4.0, "ωB97M-V on a cluster": -2.8}, "spread_in_decades": 2.1}, {"celsius": 600, "log10_per_second": {"r²SCAN+rVV10": 4.1, "HSE06-D3(BJ)": 3.6, "rev-vdW-DF2": 4.3, "RPBE": 2.4, "ωB97M-V on a cluster": 3.1}, "spread_in_decades": 1.2}]}, {"of": "Backwards from the path's end over the saddle. The molecule can desorb instead, so this doesn't rank gases by how readily they react.", "rates": [{"celsius": 25, "log10_per_second": {"r²SCAN+rVV10": -14.6, "HSE06-D3(BJ)": -14.0, "rev-vdW-DF2": -12.5, "RPBE": null, "ωB97M-V on a cluster": -18.7}, "spread_in_decades": 6.2}, {"celsius": 250, "log10_per_second": {"r²SCAN+rVV10": -3.5, "HSE06-D3(BJ)": -3.2, "rev-vdW-DF2": -2.3, "RPBE": null, "ωB97M-V on a cluster": -5.9}, "spread_in_decades": 3.6}, {"celsius": 600, "log10_per_second": {"r²SCAN+rVV10": 2.3, "HSE06-D3(BJ)": null, "rev-vdW-DF2": null, "RPBE": null, "ωB97M-V on a cluster": null}}]}]}, "notes": ["A separate search over sites and conformers found no product of this equation alone that lies more than 0.05 eV below this path's."], "states": {"about": "All of these are r²SCAN+rVV10's, unless a key names another method. An atom's number is its place in the cell, and a bonded neighbour is any atom within about 1.3 times the sum of the covalent radii, which at a saddle can be a mere contact. Energies count from the surface before the step, with any arriving gas far away. An imaginary wavenumber is from DFT's curvature along a direction that the optimiser's model gave, so its size is roughly a lower limit. Stiff vibrations are the harmonic ones above 1300 cm⁻¹, of the atoms around the reacting bonds alone. A slab's gap and edges are those of the whole thin slab at its k-points, surface states and underside included, so they aren't the material's own. Those points omit Γ, so they can overstate even the slab's gap, and serve only to compare states. Where a molecule has no bound empty level, its LUMO is a state of its box. The dipole is the whole cell's, and is positive where its positive end is on top. Bader's charges are left out where their basins were doubtful, and on a slab with covalent bonds between like atoms, where their signs can mislead. Hirshfeld's are on another scale, and are usually several times smaller. ", "in_order": [{"state": "the surface before the step", "is": "a minimum", "lengths_Å": {"Ge54–Si55": 2.46}, "stiff_vibrations_per_cm": [2167], "bonded_neighbours_Å": {"Ge54": "F80 1.77, Si43 2.40, Si55 2.46, Ge46 2.44", "Si55": "H78 1.49, Si47 2.35, Si48 2.36, Ge54 2.46"}, "hirshfeld_charges_e": {"Ge54": 0.18, "Si55": 0.07}, "gap_eV": {"r²SCAN+rVV10": 1.65, "HSE06-D3(BJ)": 2.03}, "band_edges_from_the_vacuum_eV": {"r²SCAN+rVV10": {"highest_filled": -5.38, "lowest_empty": -3.73}, "HSE06-D3(BJ)": {"highest_filled": -5.6, "lowest_empty": -3.56}}, "dipole_e_Å": -0.22}, {"state": "the first arriving gas", "is": "a molecule of HF", "lengths_Å": {"F81–H82": 0.92}, "stiff_vibrations_per_cm": [4055], "bonded_neighbours_Å": {"F81": "H82 0.92", "H82": "F81 0.92"}, "hirshfeld_charges_e": {"F81": -0.22, "H82": 0.22}, "homo_lumo_gap_eV": {"r²SCAN+rVV10": 9.72, "HSE06-D3(BJ)": 10.73}}, {"state": "the second arriving gas", "is": "a molecule of H₂O", "lengths_Å": {"O83–H84": 0.96}, "stiff_vibrations_per_cm": [1629, 3778, 3882], "bonded_neighbours_Å": {"O83": "H84 0.96, H85 0.96", "H84": "O83 0.96"}, "hirshfeld_charges_e": {"O83": -0.31, "H84": 0.15}, "homo_lumo_gap_eV": {"r²SCAN+rVV10": 7.19, "HSE06-D3(BJ)": 7.95}}, {"state": "the adsorbed complex", "is": "a minimum off the path, the lowest that was found with the gas whole, which may lie at another site", "energy_eV": -1.02, "lengths_Å": {"O83–H82": 1.52, "F81–H82": 0.97, "O83–H84": 0.96, "H85–F80": 1.7, "F81–Ge50": 3.08}, "stiff_vibrations_per_cm": [1635, 2189, 2974, 3494, 3832], "bonded_neighbours_Å": {"Ge50": "H74 1.54, Si47 2.41, Si42 2.41, Si53 2.44", "F80": "Ge54 1.81", "F81": "H82 0.97", "H82": "F81 0.97", "O83": "H84 0.96, H85 0.98", "H84": "O83 0.96", "H85": "O83 0.98"}, "hirshfeld_charges_e": {"Ge50": 0.06, "F80": -0.22, "F81": -0.21, "H82": 0.12, "O83": -0.22, "H84": 0.18, "H85": 0.13}, "gap_eV": {"r²SCAN+rVV10": 1.64, "HSE06-D3(BJ)": 2.03}, "dipole_e_Å": 0.16}, {"state": "the path's start", "is": "a minimum", "energy_eV": -0.66, "lengths_Å": {"Ge54–F81": 3.28, "O83–H82": 1.61, "Si55–H84": 3.65, "F81–H82": 0.96, "O83–H84": 0.96, "Ge54–Si55": 2.47}}, {"state": "the saddle", "is": "a saddle", "energy_eV": 0.44, "lengths_Å": {"Ge54–F81": 1.9, "O83–H82": 1.1, "Si55–H84": 2.17, "F81–H82": 1.26, "O83–H84": 1.02, "Ge54–Si55": 3.31}, "angles_deg": {"H82–F81–Ge54": 119, "Si55–Ge54–F81": 84, "F81–H82–O83": 169, "H84–O83–H82": 97, "O83–H84–Si55": 162, "Ge54–Si55–H84": 73}, "imaginary_wavenumber_per_cm": 234, "stiff_vibrations_per_cm": [1495, 1608, 1812, 2012, 2758, 3587], "bonded_neighbours_Å": {"Ge54": "F80 1.81, F81 1.90, Si43 2.39, Ge46 2.43", "Si55": "H78 1.52, Si47 2.33, Si48 2.34", "F81": "H82 1.26, Ge54 1.90", "H82": "O83 1.10, F81 1.26", "O83": "H85 0.98, H84 1.02, H82 1.10", "H84": "O83 1.02"}, "hirshfeld_charges_e": {"Ge54": 0.27, "Si55": -0.06, "F81": -0.17, "H82": 0.13, "O83": -0.11, "H84": 0.12}, "gap_eV": {"r²SCAN+rVV10": 1.65, "HSE06-D3(BJ)": 2.05}, "dipole_e_Å": 0.16}, {"state": "the path's end", "is": "a minimum", "energy_eV": -1.11, "lengths_Å": {"Ge54–F81": 1.77, "O83–H82": 0.97, "Si55–H84": 1.48, "F81–H82": 1.81, "O83–H84": 2.61, "Ge54–Si55": 4.12}, "stiff_vibrations_per_cm": [1636, 2165, 2250, 3664, 3832], "bonded_neighbours_Å": {"Ge54": "F80 1.77, F81 1.77, Si43 2.40, Ge46 2.42", "Si55": "H84 1.48, H78 1.49, Si47 2.34, Si48 2.35", "F81": "Ge54 1.77", "H82": "O83 0.97", "O83": "H85 0.96, H82 0.97", "H84": "Si55 1.48"}, "hirshfeld_charges_e": {"Ge54": 0.33, "Si55": 0.12, "F81": -0.2, "H82": 0.11, "O83": -0.28, "H84": -0.07}, "gap_eV": {"r²SCAN+rVV10": 1.73, "HSE06-D3(BJ)": 2.12}, "dipole_e_Å": -0.1}, {"state": "the surface after the step", "is": "a minimum", "lengths_Å": {"Ge54–F81": 1.75, "Si55–H84": 1.48, "Ge54–Si55": 4.16}, "stiff_vibrations_per_cm": [2162, 2223], "bonded_neighbours_Å": {"Ge54": "F81 1.75, F80 1.77, Si43 2.39, Ge46 2.43", "Si55": "H84 1.48, H78 1.49, Si47 2.35, Si48 2.36", "F81": "Ge54 1.75", "H84": "Si55 1.48"}, "hirshfeld_charges_e": {"Ge54": 0.33, "Si55": 0.12, "F81": -0.23, "H84": -0.06}, "gap_eV": {"r²SCAN+rVV10": 1.73, "HSE06-D3(BJ)": 2.13}, "band_edges_from_the_vacuum_eV": {"r²SCAN+rVV10": {"highest_filled": -5.42, "lowest_empty": -3.69}, "HSE06-D3(BJ)": {"highest_filled": -5.65, "lowest_empty": -3.52}}, "dipole_e_Å": -0.26}, {"state": "the leaving gas", "is": "a molecule of H₂O", "lengths_Å": {"O83–H82": 0.96}, "stiff_vibrations_per_cm": [1637, 3782, 3885], "bonded_neighbours_Å": {"H82": "O83 0.96", "O83": "H85 0.96, H82 0.96"}, "hirshfeld_charges_e": {"H82": 0.15, "O83": -0.31}, "homo_lumo_gap_eV": {"r²SCAN+rVV10": 7.19, "HSE06-D3(BJ)": 7.96}}]}, "structures": {"about": "Positions in Å of the reacting groups and the atoms that hold them, with the vacuum along +z. The minima and saddles are r²SCAN+rVV10's. The slab is periodic in its plane, so two bonded atoms may be printed a cell apart.", "the path's start": "Si43 4.10 9.79 13.88; Ge46 1.28 6.96 13.93; Si47 -1.29 9.61 13.91; Si48 1.45 12.36 13.87; Ge54 2.24 8.87 15.10; Si55 0.47 10.59 15.10; H78 0.06 10.96 16.48; F80 2.69 8.33 16.71; F81 2.62 11.16 17.41; H82 2.00 11.76 17.82; O83 0.94 12.82 18.42; H84 0.06 12.64 18.09; H85 1.16 13.71 18.10", "the saddle": "Si43 4.15 9.82 13.80; Ge46 1.20 6.90 13.91; Si47 -1.28 9.64 13.96; Si48 1.39 12.34 13.83; Ge54 2.76 8.36 15.08; Si55 0.41 10.69 15.18; H78 -0.32 11.51 16.23; F80 4.01 7.09 15.40; F81 2.79 8.62 16.96; H82 2.63 9.78 17.43; O83 2.30 10.79 17.72; H84 1.56 10.88 17.02; H85 2.97 11.44 17.46", "the path's end": "Si43 4.17 9.82 13.85; Ge46 1.24 6.88 13.90; Si47 -1.34 9.64 13.91; Si48 1.43 12.40 13.86; Ge54 2.90 8.20 15.08; Si55 -0.02 11.10 15.19; H78 -0.93 12.02 15.93; F80 4.13 7.04 15.59; F81 2.38 8.64 16.72; H82 2.60 10.26 17.50; O83 2.70 11.21 17.65; H84 0.75 10.30 16.17; H85 3.36 11.28 18.34"}, "run_times": ["search for the step's paths with the learned potential PET-MAD and D3(BJ) (85 atoms): 1,853 s on 16 vCPUs (Intel Xeon).", "starts for a second search with the learned potential PET-MAD and D3(BJ) (85 atoms): 239 s on 8 vCPUs (AMD EPYC).", "searches for saddles and their ends with a learned potential, and not DFT (85 atoms): 116 s on one shared H100.", "single points on a second search's paths with the learned potential PET-MAD and D3(BJ) (85 atoms): 77 s on 4 vCPUs (AMD EPYC).", "search for the lowest product with the learned potential PET-MAD and D3(BJ), 2 runs (82 to 85 atoms): 154 to 214 s each on 16 vCPUs (AMD EPYC, Intel Xeon).", "first guesses at the step's saddles with the learned potential PET-MAD and D3(BJ) (82 atoms): 215 s on 16 vCPUs (AMD EPYC).", "relaxations with a learned potential, and not DFT (82 atoms): 43 s on one shared H100.", "checks of the proposed structures with the learned potential PET-MAD and D3(BJ) (82 atoms): 20 s on 8 vCPUs (AMD EPYC).", "single points of a molecule or a capped cluster in HSE06-D3(BJ), ωB97M-V, r²SCAN+rVV10, in a triple-zeta basis, in PySCF, 5 runs (23 to 28 atoms): 159 to 435 s each on 16 vCPUs (AMD EPYC, Intel Xeon).", "single points of a molecule or a capped cluster in HSE06-D3(BJ), ωB97M-V, r²SCAN+rVV10, in a triple-zeta basis, in PySCF, 3 runs (2 to 3 atoms): 7 to 12 s each on 8 vCPUs (AMD EPYC)."]}